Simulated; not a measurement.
{"formula": "CaPdScO4", "space_group": "C2/c", "property": "magnetic ordering temperature, exchange couplings and magnons", "method": {"name": "r²SCAN linear response, with a classical Monte Carlo", "program": "The DFT code and UppASD 6.0.2", "known_error": "On insulators it came within a fifth of the measured ordering temperature for 10 of 16 in our first test, but within a quarter for only 3 of 11 in a second, where it gave 0.5 to 5 times the measured one."}, "notes": ["The spins are turned slightly, with all the electrons free to relax, and the energy is mapped on E = −Σ J e·e over pairs of unit vectors, so a positive J favours parallel spins.", "The response is on a k-mesh of 108 points, with 292 empty bands and a smearing of 0.05 eV.", "The model leaves out anisotropy, which can hold a collinear order against a small gain.", "The Curie–Weiss temperature is much rougher than an ordering temperature, and can have the wrong sign where couplings compete.", "A coupling's neighbours are the number of such pairs that an atom of its first site has, on average.", "With the same couplings, quantum spins S would have mean-field and Curie–Weiss temperatures (S + 1)/S times as large as these classical ones.", "An element's sites are numbered as they come in the structure.", "The remaining notes are on the crystal's structure and ground state.", "r²SCAN can choose the wrong magnetic order, or give one to a crystal that really has none."], "caution": "Some of these results are doubtful; see the notes after them.", "structure": {"cell": {"a": 9.493, "b": 7.536, "c": 6.576, "beta": 131.33}, "sites": [["Ca", "4e", 0, 0.4241, 0.25], ["Pd", "4c", 0.25, 0.25, 0], ["Sc", "4a", 0, 0, 0], ["O", "8f", 0.0181, 0.278, 0.9652], ["O", "8f", 0.1891, 0.0131, 0.4316]], "relaxed_in": "r²SCAN", "starting_structure": "a calculated one from the Alexandria database"}, "values": {"neel_temperature_K": null, "mean_field_temperature_K": null, "curie_weiss_temperature_K": -143, "model_keeps_the_order": false, "magnon_bandwidth_meV": null, "mean_spins_with_what_they_induce_μB": {"Pd": 0.75}, "chief_couplings": [{"pair": "Pd–Pd", "distance_Å": 3.57, "neighbours": 2, "spins": "opposed", "J_meV": -18.9}, {"pair": "Pd–Pd", "distance_Å": 5.0, "neighbours": 4, "spins": "opposed", "J_meV": 0.16}, {"pair": "Pd–Pd", "distance_Å": 6.06, "neighbours": 2, "spins": "parallel", "J_meV": -0.44}, {"pair": "Pd–Pd", "distance_Å": 6.06, "neighbours": 2, "spins": "parallel", "J_meV": -0.11}, {"pair": "Pd–Pd", "distance_Å": 6.22, "neighbours": 2, "spins": "parallel", "J_meV": -0.7}, {"pair": "Pd–Pd", "distance_Å": 6.22, "neighbours": 2, "spins": "parallel", "J_meV": -0.1}, {"pair": "Pd–Pd", "distance_Å": 7.14, "neighbours": 2, "spins": "parallel", "J_meV": 1.6}]}, "ground_state": {"method": "r²SCAN", "program": "dft", "energy_above_hull_meV_per_atom": 91, "magnetic_order": "antiferromagnetic"}, "notes_on_the_results": {"notes": ["With all its spins parallel, the crystal lies 111 meV per spin above this order in r²SCAN, which is far more than in the model. So its spins don't follow the model, and none of these values can be relied on.", "These values belong to the calculated collinear order, which may well not be the real one, and another order would have others. With no atom moved, an order that alternates from cell to cell lies 3.3 meV per Pd lower than the order that the search found.", "In this calculation it is an insulator. The moment on O1 (0.13 μB) counts as induced, and not as a spin.", "All of one atom's couplings add up to: Pd +37.7 meV. In such a sum each counts as positive where it favours this order. The model fades them out between 7 and 14 Å, and each sum is of the faded ones, though the chief couplings are given whole. In the model, parallel spins lie 37 meV per spin above this order, with the structure held.", "Cooled in UppASD, the model ends in another collinear order, 3.4 meV per spin below this order. That gain is 15.4% of the cooled state's energy. In that state the Pd–Pd pairs at 6.06 Å that are parallel in this order have a mean cosine of −1.00, and the Pd–Pd pairs at 6.22 Å that are parallel in this order have a mean cosine of −1.00.", "In a classical Monte Carlo (UppASD) the cooled state orders at 65 K, against 173 K in mean field. Since that state isn't the collinear order that was calculated, neither of its temperatures is given as a value.", "The remaining notes are on the crystal's structure and ground state.", "The crystal's relaxation began in space group Imma with 14 atoms in the primitive cell, and didn't keep that symmetry.", "Without a U, the gap in r²SCAN of a compound with moments on an open d shell can be several times too narrow."]}, "run_times": {"this_property": ["r²SCAN single point (28 atoms, 48 k-points, spin-polarised, light settings): 16 s on 16 vCPUs (Intel Xeon).", "r²SCAN single point with exchange couplings (28 atoms, 108 k-points, spin-polarised): 77 min on 16 vCPUs (Intel Xeon).", "UppASD, classical Heisenberg Monte Carlo temperature scan with the model's ground state (4 spins and 256 couplings per cell, supercells of some thousands of spins): 25 s on 16 vCPUs (Intel Xeon).", "Together these used 21 vCPU-hours."]}}